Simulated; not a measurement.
{"formula": "Mn4Si7", "space_group": "P-4c2", "property": "surface energy and band edges", "of": {"face": "(1 0 0)", "terminations": ["half a plane of Si, with 3 Si at 0.58 Å beneath it as cut", "half a plane of Si, with Si at 0.17 Å and 2 Si at 0.38 Å beneath it as cut"]}, "method": {"name": "r²SCAN on a slab", "program": "dft"}, "notes": ["Those differ slightly, which adds to the error of any difference between the runs, and can by itself fail a check.", "The cut leaves half of one plane on each side, and a face that ends in a whole plane can have very different values.", "The slab's two sides differ, so its energy and stress are their means, and any pair of numbers is in the order of the terminations.", "The slab is bare and stoichiometric. A learned potential (PET-OMat) chose its cut and starting positions, from which r²SCAN relaxed it, with its middle held.", "The remaining notes are on the crystal's structure and ground state.", "A real form can lie above another if it is made at high pressure or temperature. DFT can also misrank two forms, as r²SCAN puts rutile above anatase, and hcp Co above bcc.", "In an intermetallic compound, boride, carbide or silicide of a transition metal, the gap in r²SCAN can be too wide as well as too narrow.", "r²SCAN can choose the wrong magnetic order, or give one to a crystal that really has none."], "caution": "Some of these results are doubtful; see the notes after them.", "values": {"mean_surface_energy_J_per_m2": null, "ionisation_energy_eV": null, "electron_affinity_eV": null}, "structure": {"cell": {"a": 5.463, "c": 17.193}, "sites": [["Mn", "2a", 0, 0, 0.25], ["Mn", "2c", 0, 0, 0], ["Mn", "4h", 0.5, 0.5, 0.1303], ["Mn", "4i", 0, 0.5, 0.0651], ["Mn", "4i", 0, 0.5, 0.3086], ["Si", "4e", 0.3339, 0.3339, 0.25], ["Si", "8j", 0.1593, 0.3219, 0.6827], ["Si", "8j", 0.1561, 0.1977, 0.3868], ["Si", "8j", 0.2282, 0.3462, 0.9604]], "relaxed_in": "r²SCAN", "starting_structure": "a measured one from the Crystallography Open Database", "slab": {"atoms": 132, "thickness_A": 16.4, "surface_cell": {"a": 5.46, "b": 17.19, "gamma": 90.0}}}, "ground_state": {"method": "r²SCAN", "program": "dft", "energy_above_hull_meV_per_atom": 18, "magnetic_order": "ferrimagnetic"}, "notes_on_the_results": {"notes": ["The slab, or the cell that it's set against, may not have kept the crystal's state of spins and orbitals, since the slab has under a quarter of that cell's gap. So its figures are unreliable, and none is given as a value.", "The cut breaks 29.8 Mn–Si (2.27 to 2.58 Å), 13.8 Si–Si (2.41 to 2.65 Å) and 8.5 Mn–Mn (2.91 to 2.95 Å) bonds per nm², for the two new faces together.", "The remaining notes are on the crystal's structure and ground state.", "The crystal lies 18 meV per atom above another structure of this formula, one from our own calculations in space group C2/m."], "on_the_method": {"known_error": "None applies, since it gives no value."}}, "run_times": {"this_property": ["The learned potential PET-OMat, first guess at the structure, which DFT may not use (44 atoms): 13 s on 4 vCPUs (AMD EPYC).", "The learned potential PET-OMat, screening and relaxations of candidate slabs, 4 runs: from 84 s (at most 96 atoms, 1 face) to 4.9 min (at most 200 atoms, 8 faces) on 16 vCPUs (AMD EPYC), summing to 12 min.", "r²SCAN single point, 20 runs (spin-polarised): from 39 s (44 atoms, 32 k-points) to 12 min (88 atoms, 100 k-points, cell with vacuum) on 16 vCPUs (AMD EPYC), summing to 92 min.", "r²SCAN single point, 7 runs (spin-polarised, cell with vacuum): from 7.7 min (264 atoms, 4 k-points) to 77 min (264 atoms, 20 k-points) on 32 vCPUs, summing to 2.8 h.", "r²SCAN relaxation in a fixed cell, with its SCF unconverged, 4 runs (176 atoms, 3 k-points, spin-polarised, cell with vacuum): from 1.8 h to 4.1 h on 16 vCPUs (AMD EPYC), summing to 12 h.", "r²SCAN relaxation in a fixed cell, out of memory, 2 runs (176 atoms, 3 k-points, spin-polarised, cell with vacuum): 5 s each on 32 vCPUs (AMD EPYC).", "r²SCAN relaxation in a fixed cell (44 atoms, 9 k-points, spin-polarised, cell with vacuum, 12 steps): 10 min on 16 vCPUs (AMD EPYC).", "r²SCAN relaxation in a fixed cell, 2 runs (spin-polarised, cell with vacuum): 3.4 h (176 atoms, 25 k-points, 6 steps) and 4.8 h (132 atoms, 21 k-points, 7 steps) on 32 vCPUs (AMD EPYC).", "r²SCAN relaxation in a fixed cell, 11 runs (spin-polarised, cell with vacuum): from 2.1 min (88 atoms, 25 k-points, 3 steps) to 9.7 min (132 atoms, 21 k-points, 7 steps) on 16 vCPUs (AMD EPYC), summing to 51 min.", "r²SCAN relaxation in a fixed cell, unfinished (88 atoms, 49 k-points, spin-polarised, cell with vacuum): 7.3 h on 16 vCPUs (AMD EPYC).", "HSE06 single point with band energies (44 atoms, 16 k-points, bands at 1 k-point, spin-polarised): 1.8 min on 32 vCPUs (AMD EPYC).", "HSE06 single point (44 atoms, 16 k-points, spin-polarised): 7.8 min on 16 vCPUs (AMD EPYC).", "r²SCAN single point with band energies (44 atoms, 16 k-points, bands at 1 k-point, spin-polarised): 66 s on 4 vCPUs (AMD EPYC).", "HSE06 single point, with its SCF unconverged, 5 runs (88 atoms, spin-polarised, cell with vacuum): from 12 min (9 k-points) to 67 min (8 k-points) on 32 vCPUs (AMD EPYC), summing to 2.2 h.", "HSE06 single point, unfinished, 3 runs (88 atoms, spin-polarised, cell with vacuum): from 5.0 h (9 k-points) to 5.0 h (8 k-points) on 32 vCPUs (AMD EPYC), summing to 15 h.", "r²SCAN single point, 2 runs (40 k-points, spin-polarised, cell with vacuum): 38 min (88 atoms) and 3.6 h (132 atoms) on 32 vCPUs.", "r²SCAN single point (88 atoms, 8 k-points, spin-polarised, cell with vacuum): 15 min on 16 vCPUs (AMD EPYC).", "Together these used 1397 vCPU-hours.", "These runs were for 7 cuts of its faces together."]}}